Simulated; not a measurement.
{"formula": "C12H15ClN2OS", "space_group": "P-1", "property": "band gap under pressure", "method": {"name": "r²SCAN+rVV10, from cells of slightly less and more volume with the shape and atoms relaxed, at 0 K", "program": "dft", "known_error": "In our tests of r²SCAN on nine mostly stiff crystals without moments, the gap's dE/d ln V was on average 1.0 eV from the measured one and its dE/dP 7 meV per GPa, though a soft crystal's error per GPa can be many times that."}, "notes": ["Its molecules, chains or layers are only weakly bound to one another, so the modulus, and any slope per GPa, is rough.", "The remaining notes are on the crystal's structure and ground state.", "In a crystal of molecules, the gap in r²SCAN+rVV10 was typically 35 to 45% narrower than by G₀W₀ in our tests."], "values": {"gap_slope_with_pressure_meV_per_GPa": -109, "gap_slope_with_log_volume_eV": 1.21, "least_direct_gap_slope_with_log_volume_eV": 1.28, "hydrostatic_bulk_modulus_GPa": 11.1}, "structure": {"cell": {"a": 5.968, "b": 9.247, "c": 11.843, "alpha": 102.22, "beta": 96.03, "gamma": 93.67}, "sites": [["C", "2i", 0.0138, 0.3997, 0.2713], ["C", "2i", 0.0242, 0.8051, 0.0478], ["C", "2i", 0.0252, 0.7102, 0.1419], ["C", "2i", 0.0666, 0.313, 0.1679], ["C", "2i", 0.0854, 0.7151, 0.9332], ["C", "2i", 0.1946, 0.5422, 0.7279], ["C", "2i", 0.1893, 0.92, 0.6013], ["C", "2i", 0.2956, 0.6569, 0.9296], ["C", "2i", 0.3224, 0.927, 0.181], ["C", "2i", 0.3506, 0.5697, 0.8274], ["C", "2i", 0.4343, 0.1488, 0.4186], ["C", "2i", 0.4719, 0.9698, 0.7687], ["H", "2i", 0.0372, 0.593, 0.1054], ["H", "2i", 0.0908, 1.0062, 0.6446], ["H", "2i", 0.1307, 0.2777, 0.8179], ["H", "2i", 0.1333, 0.4228, 0.3497], ["H", "2i", 0.1243, 0.8118, 0.6158], ["H", "2i", 0.1649, 0.9147, 0.5079], ["H", "2i", 0.1946, 0.0692, 0.0122], ["H", "2i", 0.2292, 0.2677, 0.1657], ["H", "2i", 0.2567, 0.1204, 0.3835], ["H", "2i", 0.3322, 0.0198, 0.8112], ["H", "2i", 0.4193, 0.6804, 1.0066], ["H", "2i", 0.4536, 0.1446, 0.5104], ["H", "2i", 0.5112, 0.5215, 0.8246], ["H", "2i", 0.4824, 0.2636, 0.411], ["H", "2i", 0.4874, 0.8625, 0.7943], ["O", "2i", 0.1914, 0.1459, 0.9637], ["N", "2i", 0.1968, 0.9318, 0.0882], ["N", "2i", 0.4273, 0.9566, 0.6443], ["S", "2i", 0.2652, 0.7815, 0.2511], ["Cl", "2i", 0.2629, 0.431, 0.6008]], "relaxed_in": "r²SCAN+rVV10", "starting_structure": "a measured one from the Crystallography Open Database"}, "ground_state": {"method": "r²SCAN+rVV10", "program": "dft", "energy_above_hull_meV_per_atom": 232, "band_gap_eV": 3.33, "magnetic_order": "none"}, "notes_on_the_results": {"notes": ["With 2% less and more volume (steps of 0.02 in ln V), and the shape and atoms relaxed, the pressure changes by +0.24 and −0.20 GPa, which is a bulk modulus of 11.1 GPa. Each 1% of volume changes a by 0.51%, b by 0.29% and c by 0.30%, and the angles too.", "The r²SCAN+rVV10 gap changes by −23 meV when squeezed and by +25 meV when stretched, so dE/d ln V is 1.21 eV and dE/dP is −109.2 meV per GPa.", "The least direct gap changes by −25 meV when squeezed and by +27 meV when stretched, so its dE/d ln V is 1.28 eV and its dE/dP is −115.6 meV per GPa."]}, "run_times": {"this_property": ["r²SCAN+rVV10 relaxation in a fixed cell, 11 runs (64 atoms, 72 k-points): from 37 s (1 step) to 4.4 min (11 steps) on 16 vCPUs (Intel Xeon), summing to 29 min.", "r²SCAN+rVV10 single point with band energies, 3 runs (64 atoms, 16 k-points, bands at 47 k-points): 19 to 44 s each on 16 vCPUs (Intel Xeon), summing to 91 s.", "Together these used 8.2 vCPU-hours."]}}